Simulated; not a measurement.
{"formula": "C10H10Cl4CuN2S", "space_group": "P-1", "property": "relaxed structure and formation energy", "method": {"name": "r²SCAN+rVV10", "program": "dft", "known_error": "On molecular and organic crystals with hydrogen in our tests, none with a Hubbard U, it put 14 formation energies 0.1 eV per atom below their measured enthalpies, and made volumes 5% too small, on average. Its competing phases and elements may have used any of our builds. Put on one zero, their energies agreed within 0.13 meV per atom in nine of ten, but about one magnetic run in fifty ended in another state."}, "notes": ["The hull is built from a list of measured and predicted phases of these elements, in the same method. Most of those were relaxed by a learned potential and then loosely by DFT, which in a few left the potential's cell as it was.", "In our tests the cohesive energies of 22 transition metals missed by 0.4 eV per atom on average, and a compound carries its elements' errors in proportion.", "The formation energy leaves out zero-point energy, which matters with so much hydrogen, and in our tests those of compounds rich in N–H bonds lay 0.06 to 0.19 eV per atom below their measured enthalpies.", "The cohesive energy is relative to free atoms, and not to free molecules.", "An organic compound can lie far above the hull and still keep, since its bonds change only over high barriers.", "The groups are judged by their atoms' distances, and leave out bonds to metals.", "A label such as N1 counts that element's sites, in the structure's order.", "Our list of phases has no other structure of this formula, so none was compared.", "r²SCAN binds monovalent Cu in halides too weakly against divalent Cu and the metal, by 0.3 to 0.5 eV for each Cu atom in our tests against measurement. So it makes the real CuCl, CuBr and CuI unstable, and halides with less Cu too stable.", "Without a U, the gap in r²SCAN+rVV10 of a compound with moments on an open d shell can be several times too narrow.", "r²SCAN+rVV10 can choose the wrong magnetic order, or give one to a crystal that really has none."], "structure": {"cell": {"a": 8.053, "b": 9.167, "c": 9.452, "alpha": 91.68, "beta": 94.28, "gamma": 99.61}, "sites": [["N", "2i", 0.1698, 0.4093, 0.3349], ["N", "2i", 0.3044, 0.042, 0.6843], ["H", "2i", 0.0035, 0.4079, 0.1575], ["H", "2i", 0.0769, 0.4236, 0.3997], ["H", "2i", 0.132, 0.9335, 0.8139], ["H", "2i", 0.2146, 0.357, -0.0085], ["H", "2i", 0.2438, 0.9822, 0.5961], ["H", "2i", 0.2688, 0.0759, 0.0312], ["H", "2i", 0.3379, 0.4082, 0.5088], ["H", "2i", 0.3668, 0.6903, 0.2328], ["H", "2i", 0.4297, 0.6432, 0.6418], ["H", "2i", 0.4816, 0.1526, 0.5604], ["Cu", "2i", 0.0695, 0.7966, 0.3083], ["C", "2i", 0.1305, 0.3951, 0.1943], ["C", "2i", 0.2427, 0.018, 0.8111], ["C", "2i", 0.2495, 0.3671, 0.1047], ["C", "2i", 0.3199, 0.0994, 0.9299], ["C", "2i", 0.3237, 0.3984, 0.394], ["C", "2i", 0.4094, 0.3505, 0.1631], ["C", "2i", 0.4418, 0.1427, 0.6671], ["C", "2i", 0.4475, 0.3699, 0.31], ["C", "2i", 0.4608, 0.2078, 0.9151], ["C", "2i", 0.4769, 0.7719, 0.2183], ["S", "2i", 0.4277, 0.6867, 0.9384], ["Cl", "2i", 0.1003, 0.7972, 0.0753], ["Cl", "2i", 0.1563, 0.3862, 0.7124], ["Cl", "2i", 0.1831, 0.0353, 0.3509], ["Cl", "2i", 0.1762, 0.724, 0.5195]], "relaxed_in": "r²SCAN+rVV10", "before_relaxation": {"source": "a measured one from the Crystallography Open Database", "space_group": "P-1", "cell": {"a": 8.244, "b": 9.453, "c": 9.547, "alpha": 92.59, "beta": 94.24, "gamma": 100.57}, "sites": [["N", "2i", 0.1674, 0.404, 0.3359], ["N", "2i", 0.2954, 0.0312, 0.6923], ["H", "2i", 0.0251, 0.4015, 0.1633], ["H", "2i", 0.098, 0.412, 0.398], ["H", "2i", 0.1438, 0.9399, 0.8246], ["H", "2i", 0.2179, 0.3564, 0.0112], ["H", "2i", 0.24, 0.984, 0.619], ["H", "2i", 0.2731, 0.0748, 0.023], ["H", "2i", 0.3404, 0.4036, 0.4901], ["H", "2i", 0.4072, 0.7087, 0.2268], ["H", "2i", 0.46, 0.6429, 0.6525], ["H", "2i", 0.4607, 0.1442, 0.5857], ["Cu", "2i", 0.0741, 0.7927, 0.3095], ["C", "2i", 0.1301, 0.3914, 0.1991], ["C", "2i", 0.2368, 0.0107, 0.817], ["C", "2i", 0.2436, 0.3636, 0.1081], ["C", "2i", 0.3107, 0.0918, 0.9347], ["C", "2i", 0.317, 0.3925, 0.393], ["C", "2i", 0.3957, 0.3468, 0.1649], ["C", "2i", 0.4235, 0.1324, 0.6748], ["C", "2i", 0.435, 0.3644, 0.3089], ["C", "2i", 0.4449, 0.2011, 0.9168], ["C", "2i", 0.498, 0.7801, 0.2143], ["S", "2i", 0.4439, 0.6884, 0.9391], ["Cl", "2i", 0.1123, 0.7827, 0.081], ["Cl", "2i", 0.152, 0.3836, 0.71], ["Cl", "2i", 0.1771, 0.0265, 0.3523], ["Cl", "2i", 0.1867, 0.7227, 0.5148]]}}, "values": {"formation_energy_eV_per_atom": -0.214, "energy_above_hull_meV_per_atom": 201, "cohesive_energy_eV_per_atom": 4.59, "band_gap_eV": 1.3, "gap_is_direct": false, "least_direct_gap_eV": 1.33, "density_g_per_cm3": 1.92, "volume_Å3_per_atom": 12.24, "magnetic_order": "antiferromagnetic", "kind_of_order_is_decided_in_this_method": true, "net_moment_μB_per_formula_unit": 0.0, "covalent_groups_of_non_metals_per_formula_unit": {"C10H10N2S": 1}, "dimensions_of_bonding": 0, "is_polar": false, "nearest_neighbours_Å": {"N–H": 1.02, "H–C": 1.08, "C–C": 1.37, "C–S": 1.75, "Cu–Cl": 2.23}, "neighbours": {"N1 and N2": "1 H at 1.02 to 1.03 Å and 2 C at 1.34 Å (C–N–C 123°)", "H1, H3, H4, H6, H7, H8, H9 and H10": "1 C at 1.08 Å", "H2 and H5": "1 N at 1.02 to 1.03 Å, facing 1 Cl at 2.41 to 2.44 Å (N–H···Cl 135 to 138°)", "Cu": "4 Cl at 2.23 to 2.27 Å [CuCl₄, with angles of 94, 95, 144 and 151°]", "C1, C2, C5 and C7": "1 H at 1.08 Å, 1 N at 1.34 Å and 1 C at 1.37 to 1.38 Å (N–C–C 120°)", "C3, C4, C8 and C10": "1 H at 1.08 Å and 2 C at 1.37 to 1.40 Å (C–C–C 119°)", "C6 and C9": "2 C at 1.40 Å (119° apart) and 1 S at 1.75 to 1.76 Å", "S": "2 C at 1.75 and 1.76 Å (103° apart)", "Cl1, Cl2, Cl3 and Cl4": "1 Cu at 2.23 to 2.27 Å"}, "lowest_mixture_of_other_formulas": [{"formula": "C", "share_of_atoms": 0.357}, {"formula": "NH4(HCl)3Cl", "space_group": "R3c", "share_of_atoms": 0.286, "formation_energy_eV_per_atom": -0.674, "structure_is_by_analogy": true}, {"formula": "NH4Cl", "space_group": "P-43m", "share_of_atoms": 0.286, "formation_energy_eV_per_atom": -0.706, "structure_is_from": "the Materials Project"}, {"formula": "CuS", "space_group": "R-3m", "share_of_atoms": 0.071, "formation_energy_eV_per_atom": -0.291, "structure_is_from": "our own calculations"}], "energy_above_that_mixture_meV_per_atom": 201}, "measured": ["Measured at an unlisted temperature: a = 8.244 Å, b = 9.453 Å, c = 9.547 Å, α = 92.59°, β = 94.24° and γ = 100.57° (Acta Crystallographica C, 2004; COD 2014462). The relaxed volume is 5.9% smaller. In the measured cell, the relaxed fractional coordinates put every atom but H within 0.20 Å of its measured place, and every H within 0.36 Å. A measured place of H is often rough, above all where it was found with X-rays, which hardly see H and put it too near the atom that it is bonded to."], "notes_on_the_results": {"notes": ["DFT reaches this structure both by itself and after a learned potential has taken the relaxation's first steps. No distortion of lower symmetry was looked for, except any that an order of spins or orbitals brings, so the crystal may be unstable against one.", "The lowest orders that were compared lie within 1 meV per magnetic atom of each other, so in this method the crystal would order only below about 10 K, if at all, unless other pairs of spins couple more strongly.", "Its volume ends 6% smaller than in the measured structure from which it began. The calculation leaves out thermal and zero-point expansion.", "The strongest bonds, judged by their lengths, form separate C₁₀H₁₀N₂S and CuCl₄ groups, and the shortest contact between those is H–Cl at 2.41 Å. Between atoms other than H it is N–Cl at 3.22 Å.", "The formation energy is relative to N₂ molecules, H₂ molecules, fcc Cu, graphite, orthorhombic S₈ and Cl₂ molecules.", "The CuS in the mixture lies 8 meV per atom below a measured form, which is in space group P6_3/mmc (COD 9009723).", "The band gap is indirect, from the zone-boundary point k = (0, 0.5, 0) to the zone-boundary point k = (−0.5, 0.5, 0.5). The least direct gap lies at the zone-boundary point k = (0.5, 0, 0). Here k is in the reciprocal axes of the conventional cell."]}, "run_times": {"relaxation_and_ground_state": ["The learned potential PET-MAD, first guess at the structure, which DFT may not use (56 atoms): 23 s on 4 vCPUs (Intel Xeon).", "r²SCAN+rVV10 single point, 25 runs: from 6 s (56 atoms, 12 k-points, light settings) to 45 s (112 atoms, 8 k-points, spin-polarised, light settings) on 16 vCPUs, summing to 9.5 min.", "r²SCAN+rVV10 relaxation, 4 runs (56 atoms, spin-polarised): from 24 s (12 k-points, 9 steps) to 1.9 min (60 k-points, 2 steps) on 16 vCPUs, summing to 6.0 min.", "r²SCAN+rVV10 single point with band energies, 2 runs (56 atoms, 60 k-points, spin-polarised): 3.6 min (bands at 67 k-points) and 4.3 min (bands at 95 k-points) on 16 vCPUs (Intel Xeon).", "Together these used 6.3 vCPU-hours."]}}